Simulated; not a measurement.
{"formula": "RbFeMo2O8", "space_group": "C2/m", "property": "relaxed structure and ground state", "method": {"name": "MS2", "program": "VASP 6.6.1", "in_general": "The crystal is relaxed with density functional theory in VASP, a plane-wave PAW code, using MS2, a meta-GGA functional, with spin. DFT starts from a learned potential's guess (PET-MAD or PET-OMat) where that lies near the starting structure, and from the starting structure too where the guess goes far. A few collinear magnetic orders are tried wherever a moment survives, and the relaxation keeps the starting symmetry unless such an order lowers it. All this is at 0 K, for perfectly ordered crystals, without zero-point energy, spin–orbit coupling, a Hubbard U or long-range dispersion forces. VASP gives the energies, forces and stresses, and our own optimiser moves the atoms and the cell, with the stress corrected for the finite cutoff. In our tests, runs on one structure settled in states up to 0.17 eV per atom apart, and volumes were up to 8% too small."}, "caution": "Some of these results are doubtful; see the notes after them.", "values": {"volume_Å3_per_atom": 16.79, "density_g_per_cm3": 3.8, "formation_energy_eV_per_atom": -1.944, "band_gap_eV": 1.08, "least_direct_gap_eV": 1.59, "magnetic_order": "ferromagnetic", "net_spin_moment_μB_per_formula_unit": 1.0, "largest_atomic_spin_moment_μB": 0.83}, "structure": {"cell": {"a": 8.917, "b": 5.632, "c": 8.041, "beta": 93.75}, "sites": [["Rb", "2a", 0, 0, 0], ["Fe", "2c", 0, 0, 0.5], ["Mo", "4i", 0.3689, 0, 0.6929], ["O", "4i", 0.2102, 0, 0.5501], ["O", "4i", 0.3177, 0, 0.8958], ["O", "8j", 0.0186, 0.2397, 0.3331]], "relaxed_in": "MS2", "starting_structure": "a calculated one from the Materials Project", "before_relaxation": {"space_group": "P-3m1", "cell": {"a": 5.788, "c": 7.877}, "sites": [["Rb", "1a", 0, 0, 0], ["Fe", "1b", 0, 0, 0.5], ["Mo", "2d", "1/3", "2/3", 0.2791], ["O", "2d", "1/3", "2/3", 0.0568], ["O", "6i", 0.1614, 0.8386, 0.3486]]}}, "notes_on_the_results": {"notes": ["Relaxed RbFeMo₂O₈: space group C2/m, 12 atoms in the primitive cell, 16.79 Å³ per atom, 3.80 g/cm³", "The crystal began in space group P-3m1 with 12 atoms in the primitive cell, and lost some of that symmetry.", "Neighbours: Rb has 10 O (4 at 2.99, 2 at 3.01 and 4 at 3.33 Å). Fe has 6 O (2 at 1.89 and 4 at 1.92 Å) [FeO₆ octahedron]. Mo has 4 O (1 at 1.72, 1 at 1.76 and 2 at 1.80 Å) [MoO₄ tetrahedron]. O1 has 1 Mo at 1.76 Å and 1 Fe at 1.89 Å (Mo–O–Fe 152°). O2 has 1 Mo at 1.72 Å and 3 Rb (1 at 3.01 and 2 at 3.33 Å). O3 has 1 Mo at 1.80 Å, 1 Fe at 1.92 Å (Mo–O–Fe 137°) and 1 Rb at 2.99 Å. The shortest Fe–Mo distance is 3.46 Å and Rb–Mo 3.88 Å.", "DFT ends in this structure from a learned potential's guess, which lay near the starting structure.", "Formation energy: −1.944 eV per atom, from bcc Rb (space group Im-3m), ferromagnetic bcc Fe (space group Im-3m), bcc Mo (space group Im-3m) and O₂ molecules.", "Magnetism: undecided, since the lowest states are too close to rank with confidence. One has opposed spins and no net moment, and the results here are for another, which is ferromagnetic, with a net moment of 1.00 μB per formula unit (μ₀M = 0.058 T). The moments within atomic spheres, whose radii are about 0.4 of each atom's shortest bond and so grow with it, are Fe 0.83 μB.", "No state is clearly lower than this one, of those found from 32 collinear starts. On one structure close to the final one, rougher runs with fewer k-points give the states these energies in meV per Fe, by the share of Fe–Fe pairs that are opposed: all at 5.27 Å and all at 8.04 Å, −7.8; none at 5.27 Å and all at 8.04 Å, −2.6; all at 5.27 Å and none at 8.04 Å, −2.5; half at 5.27 Å and none at 8.04 Å, −0.1; parallel, 0. With each relaxed and with the full k-points, the best other state lies 3.8 meV per Fe lower. That is within these runs' error, and here parallel spins are shown. The list leaves out further states, from +454 up.", "The starting symmetry leaves electrons in a partly filled degenerate level, so strains that split it were tried too, and led to this state.", "Parallel spins gain 477 meV per Fe on leaving the crystal's symmetry, under which the electrons share a degenerate level's orbitals equally. That comes from filling some of those orbitals rather than others, together with the distortion, and mostly from the filling if the atoms hardly move.", "Band gap (MS2): 1.08 eV, indirect, from the zone-boundary point k = (1, 0, −0.5) to Γ. Both edges belong to the minority spin. The least direct gap within one spin is 1.59 eV, at Γ. Here k is in the reciprocal axes of the conventional cell."]}, "run_times": {"this_calculation": ["VASP, MS2 single point, 22 runs (12 atoms, light settings): from 5.7 min (100 k-points) to 16 min (48 k-points, spin-polarised) on 4 vCPUs (AMD EPYC), summing to 4.0 h.", "VASP, MS2 single point, 23 runs (spin-polarised): from 5.2 min (12 atoms, 108 k-points) to 4.4 h (24 atoms, 144 k-points) on 16 vCPUs, summing to 9.3 h.", "The learned potential PET-OMat, finite-difference Hessian to precondition DFT's relaxation, 16 runs: from 9 s (12 atoms) to 15 s (24 atoms) on 4 vCPUs, summing to 3.2 min.", "VASP, MS2 relaxation, 14 runs (spin-polarised): from 7.3 min (12 atoms, 36 k-points, 3 steps) to 3.5 h (24 atoms, 36 k-points, 12 steps) on 16 vCPUs, summing to 13 h.", "VASP, MS2 relaxation, 2 runs (24 atoms, spin-polarised, 4 steps): 38 min (48 k-points) and 2.0 h (144 k-points) on 32 vCPUs.", "VASP, MS2 single point with band energies (12 atoms, 108 k-points, bands at 149 k-points, spin-polarised): 25 min on 16 vCPUs (AMD EPYC).", "Together these used 469 vCPU-hours."]}}